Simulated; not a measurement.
{"formula": "PbTiO3", "space_group": "P4mm", "property": "point defect", "of": {"defect": "interstitial Ru"}, "method": {"name": "DD-RSH-CAM supercell at one k-point, with the atoms relaxed from where r²SCAN left them after a search in PBEsol, and corrected for its size, with r²SCAN's changes of energy in a larger supercell of 125 atoms", "program": "VASP 6.6.1, with our DFT code for the band gap and the permittivities, and pydefect 0.10.1 for the correction", "known_error": "Only four levels of V to Ni in semiconductors were checked, which were 0.5 eV from measured ones on average and up to 1.2; those tests had no larger supercell, no relaxation in the hybrid and no 4d or 5d guest. This method failed a later check on impurities of many sorts, though it would have passed without the cases in Ge. It missed 6 of 24 measured levels, and we allowed at most a fifth. With each missed one put at a band edge, it was off by 19% of the gap on average, and a guess of mid-gap by 28%. That leaves out 82 more, which it hadn't settled or hadn't been run for. Of the 17 in hosts other than Ge it missed 3, and was off by 14%, against that guess's 25%."}, "notes": ["Charges from +4 to 0 were calculated, in a supercell of 60 atoms whose images lie 9.7 Å apart. There, at one mean-value k-point, away from Γ, VASP relaxed 28 defect structures with PBEsol, and then, with r²SCAN, the best at each charge that the defect held. A relaxation stops, often at its first step in the second functional, once it is predicted to gain under 4 meV more in the first or 8 meV in the second, and that gain is counted. One that runs out of steps may have up to 50 meV left. The size correction (after Kumagai and Oba) uses a static permittivity of 17 to 52 by axis.", "No charge more positive than +4 was calculated, though it may reach one, so a level may be missing. Each charge's spin was chosen at a k-point that splits degenerate levels, and in PBEsol unless another came close there, so a higher one may be the true one. Only its likeliest places were calculated, so a lower one may have been missed. Only the nearest neighbours are listed, so longer bonds may be left out.", "The remaining notes are on the crystal's structure and ground state.", "The gap in r²SCAN is typically 20 to 30% too narrow, by our tests."], "caution": "Some of these results are doubtful; see the notes after them.", "values": {"host_band_gap_eV": 3.85, "stable_charges": [4, 3, 2, 1, 0], "further_charges_may_be_stable": true, "transition_levels": [{"charges": "+4/+3", "above_valence_band_eV": 0.79, "below_conduction_band_eV": 3.06}, {"charges": "+3/+2", "above_valence_band_eV": 1.4, "below_conduction_band_eV": 2.45}, {"charges": "+2/+1", "above_valence_band_eV": 1.76, "below_conduction_band_eV": 2.09}, {"charges": "+1/0", "above_valence_band_eV": 2.22, "below_conduction_band_eV": 1.63}], "capture_of_a_carrier": {"charge_before": 2, "captures": "electron", "zero_phonon_line_eV": 2.09, "relaxation_energy_eV": 1.13, "mean_phonon_energy_meV": null, "huang_rhys_factor": null, "classical_barrier_to_nonradiative_capture_eV": null, "emission_peak_if_radiative_eV": 0.96, "emission_width_at_300_K_eV": 0.61}}, "structure": {"cell": {"a": 3.842, "c": 4.486}, "sites": [["Pb", "1a", 0, 0, 0], ["Ti", "1b", 0.5, 0.5, 0.4515], ["O", "1b", 0.5, 0.5, 0.8397], ["O", "2c", 0.5, 0, 0.3486]], "relaxed_in": "r²SCAN", "starting_structure": "a measured one from the Crystallography Open Database"}, "ground_state": {"method": "r²SCAN", "program": "our DFT code", "energy_above_hull_meV_per_atom": 0, "magnetic_order": "none"}, "notes_on_the_results": {"notes": ["VASP then relaxed the perfect cell and five of the defect's structures in DD-RSH-CAM, on the same lattice. The perfect cell's atoms moved by up to 0.04 Å, which gained 0.24 eV, and the defect's structures were given the same moves beforehand. The valence-band top is the perfect cell's highest level, moved by r²SCAN's step from its k-point to the true top. The gap of 3.85 eV is DD-RSH-CAM's by our DFT code on r²SCAN's structure, plus the 0.08 eV by which relaxing widened it at the cell's k-point. These values leave out spin–orbit coupling, which narrows the ground state's gap by 0.02 eV. DD-RSH-CAM's share of exact exchange falls from 100% at short range to 17% at long range, which is the inverse of the crystal's electronic permittivity, and is half way between at 0.3 Å. Where a band edge is made of d levels whose shell isn't full, DD-RSH-CAM's gap can be far too wide: by 1 to 3 eV in the monoxides from MnO to NiO (Liu et al., 2020, J. Phys.: Condens. Matter 32, 015502). In our tests it is 0.7 eV too wide in TiO₂, whose shell is empty, and in LiCoO₂, whose cobalt has no moment, it is 6.5 eV where HSE06 gives 4.2.", "With r²SCAN, VASP also relaxed the states that are stable or nearly so in a larger supercell, of 125 atoms whose images lie 12.4 Å apart, and corrected them likewise. That changed their energies by −0.22 eV at +4, −0.13 eV at +3, −0.11 eV at +2, −0.02 eV at +1 and −0.05 eV at 0. DD-RSH-CAM wasn't run in that cell, and its energies at those charges are given the same changes.", "As the Fermi level rises through the gap, the defect's charge goes from +4 to +3, then +2, then +1, then 0. (+4/+3) lies 0.79 eV above the valence-band top and 3.06 eV below the conduction-band bottom. (+3/+2) lies 1.40 eV above the valence-band top and 2.45 eV below the conduction-band bottom. (+2/+1) lies 1.76 eV above the valence-band top and 2.09 eV below the conduction-band bottom. (+1/0) lies 2.22 eV above the valence-band top and 1.63 eV below the conduction-band bottom. No negative state was found to be stable in the gap.", "Counting from the valence-band top, the study from r²SCAN's energies, in HSE06's gap of 3.1 eV, has (+4/+3) at 0.72 eV; (+3/+2) at 0.91 eV; (+2/+1) at 1.28 eV; (+1/0) at 1.56 eV. That puts (+4/+3) 2.34 eV, (+3/+2) 2.15 eV, (+2/+1) 1.79 eV and (+1/0) 1.51 eV below HSE06's conduction-band bottom.", "At a charge of +2, it has 4 O at 2.08 to 2.12 Å and 1 Pb at 2.53 Å. At a charge of +1, with one unpaired electron and 61% of the atoms' spin on one Ru, it has 4 O at 2.06 Å, and one Pb atom has moved 0.9 Å away from it. At a charge of +3, with three unpaired electrons and 75% of the atoms' spin on one Ru, it has 4 O at 1.91 to 2.00 Å, and one Pb atom has moved 1.1 Å away from it. At a charge of 0, it has 4 O at 2.07 Å, and one Pb atom has moved 0.8 Å away from it. At a charge of +4, with four unpaired electrons and 68% of the atoms' spin on one Ru, it has 4 O at 1.90 Å, and one Pb atom has moved 1.2 Å away from it.", "The defect's own relaxation in DD-RSH-CAM gained 0.09 eV at +4, 0.08 eV at +3, 0.04 eV at +2, 0.05 eV at +1 and 0.04 eV at 0.", "At a charge of +2 the defect can capture an electron from the conduction-band bottom, which frees 2.09 eV. The atoms then rearrange, by 31.6 amu^½ Å in mass-weighted distance, and give 1.13 eV to phonons, so the emission peaks at 0.96 eV. Of that relaxation, 0.23 eV is the correction for the cell's size, mostly for the ions' polarisation beyond it. The motion and its forces are only those within the cell. An atom moves by 1.5 Å or more, so that distance is too long if a like site lies nearer. By the forces that set off that motion, the phonons' mean energy is 35 meV, and so the Huang–Rhys factor is 33. That makes the band 0.47 eV wide at half its height in the cold, and 0.61 eV at 300 K. The two states' parabolas cross 0.20 eV up, which is the classical barrier to capture without light. Any error in DD-RSH-CAM's gap passes into these energies. One pair of parabolas doesn't describe so long a move, so the phonons' energy, the Huang–Rhys factor and the barrier can't be trusted. This isn't the light of a transition within Ru's own d or f shells, which wasn't calculated. This hybrid's light wasn't checked against measurement.", "Where Ru has a partly filled d or f shell, its levels are less sure, since its starting structures and spins come from semilocal functionals, and a hybrid too can misplace such a shell. No run was made at a negative charge, since the search stops where PBEsol shows no level of the defect's own for more electrons, so such a state isn't ruled out.", "In r²SCAN another spin lay about as low at a charge of +3 and +2. The hybrid may not have been run with that spin, so such a charge may be more stable than it seems here.", "The functionals r²SCAN, HSE06 and DD-RSH-CAM agree that this defect can turn positive (a donor level), and that it is stable at a charge of +4, +3, +2, +1 and 0. A level counts here however deep it is, and needn't dope the crystal. Further charges may be stable in each. Of the levels that can be compared, (+1/0) differs most: r²SCAN, HSE06 and DD-RSH-CAM put it 51%, 56% and 58% of the way up their gaps, and differ by 7% of the gap. These results aren't independent: each hybrid starts from r²SCAN's structures and spins and tries no other charge, and r²SCAN takes HSE06's band edges.", "The remaining notes are on the crystal's structure and ground state.", "Its cell's c ends 8% longer than in the measured structure from which it began, which is beyond the usual error."]}, "run_times": {"this_property": ["Our DFT code, r²SCAN DFPT permittivity and Born charges with their ground state (5 atoms, 150 k-points, further k-points of its own for the field's response): 5 s on 4 vCPUs (AMD EPYC).", "Our DFT code, RPA@r²SCAN dielectric matrix at one q-point with its ground state (5 atoms, 8 k-points, 594 empty bands, 150 eV screening cutoff): 3 s on 4 vCPUs (AMD EPYC).", "Our DFT code, DD-RSH-CAM single point (5 atoms, 180 k-points): 11 s on 16 vCPUs (AMD EPYC).", "Our DFT code, DD-RSH-CAM's screened stand-in single point with band energies (5 atoms, 180 k-points, bands at 2 k-points): 15 s on 16 vCPUs (AMD EPYC).", "Our DFT code, r²SCAN single point, 2 runs (5 atoms): 3 s (150 k-points) and 5 s (588 k-points) on 4 vCPUs (AMD EPYC).", "Our DFT code, HSE06 single point with band energies (5 atoms, 180 k-points, bands at 2 k-points): 19 s on 16 vCPUs (AMD EPYC).", "Our DFT code, r²SCAN single point with band energies (5 atoms, 256 k-points, bands at 4 k-points): 7 s on 4 vCPUs (Intel Xeon).", "Our DFT code, r²SCAN DFPT Γ-point phonons, permittivity and Born charges with their ground state (5 atoms, 150 k-points, further k-points of its own for the field's response): 19 s on 4 vCPUs (Intel Xeon 6975P-C).", "pydefect, finite-size charge corrections, 42 runs: 2 to 3 s each on 4 vCPUs, summing to 1.8 min.", "Its runs, timed or not, include those on the perfect crystal, and the semilocal search for the defect's structures."]}}